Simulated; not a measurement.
{"formula": "Fe2RhPt", "space_group": "Cmmm", "property": "relaxed structure and formation energy", "method": {"name": "r²SCAN", "program": "dft", "known_error": "On magnetic metals in our tests, it missed measured formation enthalpies by 0.08 eV per atom and volumes by 2% on average. Its competing phases and elements may have used any of our builds. Put on one zero, their energies agreed within 0.13 meV per atom in nine of ten, but about one magnetic run in fifty ended in another state."}, "notes": ["A learned potential took the relaxation's first steps, and DFT finished it. No distortion of lower symmetry was looked for, except any that an order of spins or orbitals brings, so the crystal may be unstable against one.", "The values with spin–orbit coupling rest on a further run, with no atom moved and the spins started along c. All the others leave it out.", "The hull is built from a list of measured and predicted phases of these elements, in the same method. Most of those were relaxed by a learned potential and then loosely by DFT, which in a few left the potential's cell as it was.", "In our tests the cohesive energies of 22 transition metals missed by 0.4 eV per atom on average, and a compound carries its elements' errors in proportion.", "The states at the Fermi level are averaged over about 0.1 eV.", "The formation energy is relative to ferromagnetic bcc Fe, fcc Rh and fcc Pt.", "r²SCAN puts the magnetic metals Cr, Fe and Co too low in energy beside many of their compounds, so one that has been made can seem unstable, most of all where that element is among its competing phases. In our tests, the formation energies of CoSb, Co₂P, Zr₂Co, HfCo₂, FeGe, FeSi and Cr₃Si lay about 0.1 to 0.2 eV per atom above measured ones, but those of Pt's alloys with Cr or Fe (CrPt₃, FePt, FePt₃ and Fe₃Pt) lay about as far below.", "r²SCAN can give a metal moments that are too large, or that the real one lacks, and can choose the wrong order."], "values": {"formation_energy_eV_per_atom": -0.255, "energy_above_hull_meV_per_atom": 33, "cohesive_energy_eV_per_atom": 5.37, "band_gap_eV": 0.0, "states_at_fermi_level_per_eV_per_atom": 0.54, "unenhanced_sommerfeld_coefficient_mJ_per_K2_per_mol_of_atoms": 1.27, "density_g_per_cm3": 12.56, "volume_Å3_per_atom": 13.54, "magnetic_order": "antiferromagnetic", "kind_of_order_is_decided_in_this_method": true, "net_moment_μB_per_formula_unit": 0.0, "formation_energy_with_spin_orbit_eV_per_atom": -0.249, "band_gap_with_spin_orbit_eV": 0.0, "states_at_fermi_level_with_spin_orbit_per_eV_per_atom": 0.55, "dimensions_of_bonding": 3, "is_polar": false, "nearest_neighbours_Å": {"Fe–Pt": 2.63, "Fe–Rh": 2.63}, "neighbours": {"Fe": "4 Rh at 2.63 Å, 4 Pt at 2.63 Å and 4 Fe at 2.79 Å [cuboctahedron]", "Rh": "8 Fe at 2.63 Å, 2 Rh at 2.79 Å and 2 Pt at 2.79 Å [cuboctahedron]", "Pt": "8 Fe at 2.63 Å, 2 Pt at 2.79 Å and 2 Rh at 2.79 Å [cuboctahedron]"}, "lowest_mixture_of_other_formulas": [{"formula": "FePt", "space_group": "P4/mmm", "share_of_atoms": 0.5, "formation_energy_eV_per_atom": -0.341, "structure_is_from": "the Materials Project"}, {"formula": "FeRh", "space_group": "Pm-3m", "share_of_atoms": 0.5, "formation_energy_eV_per_atom": -0.235, "structure_is_from": "the Materials Project"}], "energy_above_that_mixture_meV_per_atom": 33}, "structure": {"cell": {"a": 5.584, "b": 6.949, "c": 2.791}, "sites": [["Fe", "4e", 0.25, 0.25, 0], ["Rh", "2c", 0.5, 0, 0.5], ["Pt", "2d", 0, 0, 0.5]], "relaxed_in": "r²SCAN", "before_relaxation": {"source": "a calculated one from the Alexandria database", "space_group": "Cmmm", "cell": {"a": 5.505, "b": 7.31, "c": 2.725}, "sites": [["Fe", "4e", 0.25, 0.25, 0], ["Rh", "2c", 0.5, 0, 0.5], ["Pt", "2d", 0, 0, 0.5]]}}, "notes_on_the_results": {"notes": ["Another structure of this formula, one from the Materials Project in space group P4/mmm, lies 2 meV per atom below the crystal, which counts as a tie, and has nearly the same volume."]}, "run_times": {"relaxation_and_ground_state": ["The learned potential PET-OMat, first guess at the structure, which DFT may not use (4 atoms): 8 s on 4 vCPUs (AMD EPYC).", "r²SCAN single point, 14 runs: from 8 s (4 atoms, 225 k-points, spin-polarised) to 27 s (8 atoms, 300 k-points, spin-polarised, light settings) on 4 vCPUs (Intel Xeon), summing to 4.0 min.", "r²SCAN single point, 3 runs (spin-polarised): from 10 s to 17 s (both of those: 16 atoms, 180 k-points, light settings) on 16 vCPUs (Intel Xeon), summing to 43 s.", "r²SCAN relaxation, 5 runs (spin-polarised): from 13 s (4 atoms, 704 k-points, 6 steps) to 49 s (4 atoms, 3,744 k-points, 5 steps) on 16 vCPUs (Intel Xeon), summing to 2.2 min.", "r²SCAN single point with band energies (8 atoms, 810 k-points, bands at 332 k-points, spin-polarised): 44 s on 16 vCPUs (Intel Xeon).", "r²SCAN single point with density of states (8 atoms, 216 k-points, 1,728-point k-mesh for the density of states, spin-polarised): 20 s on 16 vCPUs (Intel Xeon).", "r²SCAN+SOC single point with density of states (8 atoms, 216 k-points, 1,728-point k-mesh for the density of states): 95 s on 16 vCPUs (Intel Xeon).", "Together these used 1.8 vCPU-hours."]}}